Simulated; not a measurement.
{"formula": "CaNbO3", "space_group": "P-1", "property": "Bader charges", "method": {"name": "r²SCAN, with Bader's analysis of the density", "program": "our DFT code", "known_error": "In our tests on over 100 crystals, our DFT code's and VASP's mean charges of an element differed by 0.01 e in the median, and by about 0.3 e at most, in perchlorates, where our DFT code's match a calculation with all the electrons."}, "notes": ["A Bader charge is not an oxidation state: in a salt it's usually smaller, and in an alloy it also counts how the atoms share the space.", "Our own script averages the atoms' charges, and gives any maximum of the density on a bond between two like atoms of a non-metal or metalloid to those atoms."], "caution": "The crystal's structure or ground state is in some doubt; see the notes after the results.", "structure": {"cell": {"a": 5.276, "b": 5.359, "c": 5.933, "alpha": 67.49, "beta": 65.05, "gamma": 61.71}, "sites": [["Ca", "2i", 0.1395, 0.148, 0.0768], ["Nb", "2i", 0.3634, 0.3621, 0.4702], ["O", "2i", 0.0414, 0.484, 0.2752], ["O", "2i", 0.3052, 0.9265, 0.7113], ["O", "2i", 0.4588, 0.7213, 0.2429]], "relaxed_in": "r²SCAN", "starting_structure": "a calculated one from the Alexandria database"}, "values": {"mean_charges_e": {"Ca": 1.58, "Nb": 2.39, "O": -1.32}, "mean_basin_volumes_Å3": {"Ca": 11.7, "Nb": 10.6, "O": 14.3}}, "ground_state": {"method": "r²SCAN", "program": "our DFT code", "energy_above_hull_meV_per_atom": 98, "magnetic_order": "none"}, "notes_on_the_results": {"notes": ["The remaining notes are on the crystal's structure and ground state.", "Another structure of this formula, one from the Materials Project in space group Pnma, lies 37 meV per atom below the crystal.", "At its size, the gap in r²SCAN is typically 20 to 40% too narrow, by our tests, and can be under half the real one."]}, "run_times": {"this_property": ["Our DFT code, r²SCAN single point with Bader charges (10 atoms, 294 k-points): 8 s on 16 vCPUs (AMD EPYC)."]}}